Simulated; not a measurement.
{"formula": "CsLiZn2Cl6", "space_group": "C2/c", "property": "spin–orbit splittings at the band edges", "method": {"name": "r²SCAN with spin–orbit coupling", "program": "dft", "known_error": "In our tests on 11 semiconductors with no atom heavier than tellurium, r²SCAN's split-off energies were typically 5% under the measured ones (in Carrier and Wei, arXiv:cond-mat/0403409), while its gaps are usually too narrow, and its spin splittings have had only one test against measurement (Sakano et al., arXiv:1205.3005)."}, "notes": ["The bands, and so the gap, were made self-consistent with spin–orbit coupling, with no atom moved.", "The crystal has an inversion, which with time reversal keeps every level twofold, so no band's spins are split.", "The remaining notes are on the crystal's structure and ground state.", "The gap of a halide in r²SCAN+rVV10 is typically 25 to 35% too narrow, by our tests."], "caution": "The crystal's structure or ground state is in some doubt; see the notes after the results.", "structure": {"cell": {"a": 13.348, "b": 12.677, "c": 6.439, "beta": 104.36}, "sites": [["Cs", "4e", 0, 0.1228, 0.25], ["Li", "4e", 0, 0.7264, 0.25], ["Zn", "8f", 0.2161, 0.4272, 0.2435], ["Cl", "8f", 0.0665, 0.364, 0.0567], ["Cl", "8f", 0.1293, 0.1317, 0.7934], ["Cl", "8f", 0.222, 0.4033, 0.604]], "relaxed_in": "r²SCAN+rVV10", "starting_structure": "a calculated one from the Alexandria database"}, "values": {"r²SCAN_gap_without_the_coupling_eV": 4.75, "r²SCAN_gap_with_the_coupling_eV": 4.75, "valence_top_at": "Γ", "conduction_bottom_at": "Γ", "valence_spin_splitting_meV": 0, "valence_spin_splitting_coefficient_α_eV_Å": 0, "conduction_spin_splitting_meV": 0, "conduction_spin_splitting_coefficient_α_eV_Å": 0}, "ground_state": {"method": "r²SCAN+rVV10", "program": "dft", "energy_above_hull_meV_per_atom": 64, "magnetic_order": "none"}, "notes_on_the_results": {"notes": ["Without the coupling, neither edge is a threefold level that lies clear of the other bands, so no split-off energy is given.", "The remaining notes are on the crystal's structure and ground state.", "The crystal's relaxation moved far from the starting structure."]}, "run_times": {"this_property": ["r²SCAN single point (20 atoms, 24 k-points): 10 s on 4 vCPUs (AMD EPYC).", "r²SCAN single point (20 atoms, 75 k-points): 5 s on 16 vCPUs (AMD EPYC).", "r²SCAN single point with band energies (20 atoms, 24 k-points, bands at 49 k-points): 8 s on 16 vCPUs (AMD EPYC).", "r²SCAN single point with band energies (20 atoms, 24 k-points, bands at 5 k-points): 10 s on 4 vCPUs (AMD EPYC).", "r²SCAN+SOC single point with band energies (20 atoms, 24 k-points, with a search for the band edges over many further k-points): 14 s on 16 vCPUs (AMD EPYC).", "Together these used 8.5 vCPU-minutes."]}}